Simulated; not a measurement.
{"formula": "CaAu2GeS4", "space_group": "I222", "property": "orbital make-up of the electronic states", "method": {"name": "r²SCAN+rVV10, with Löwdin's projections of the states", "program": "our DFT code", "known_error": "In our tests on 61 crystals, our DFT code and VASP agreed within 0.05 eV on a centre and 1 point on a share nine times in ten, but another choice of orbitals often changes a share by 10 to 60% of itself, and typically moves a centre by 0.1 eV, or by 0.3 for an early metal's d and 0.7 for a metal's p."}, "notes": ["Our DFT code projects the states on free atoms' orbitals, made orthogonal by Löwdin's method, and our own script averages over energy, so counts and shares are approximate.", "A shell's centre is the mean energy of the middle 80% of its filled states, over all its element's atoms, and its marks are the means around their 10% and 90% points. Its count includes its share of the bonds, so a formally empty shell has one too.", "Energies are from the valence-band top, and states are counted down to −12 eV, or −17 for Ge 4s, Ge 4p and S 3p. A shell may have gaps between its marks, so its centre is a mean and needn't be a level. Weight in a distant band can pull a mark far out, and the centre too.", "The shares of the highest filled and the lowest empty state are means over any states that are degenerate with them. Those within 0.3 eV can differ, since a flatter band nearby can outweigh that state.", "The empty d shell of Ca is projected on for the shares, and not for the counts.", "The d shell of Ca is wide enough to take in part of the neighbours' states, so its weight in the filled states can be too high.", "These states are calculated without spin–orbit coupling, which would split Au 5d.", "The remaining notes are on the crystal's structure and ground state.", "The gap in r²SCAN+rVV10 is typically 20 to 30% too narrow, by our tests."], "caution": "Some of these results are doubtful; see the notes after them.", "values": {"filled_shells": {"Au 5d": {"electrons_per_atom": 9.6, "centre_eV": -3.35, "lower_mark_eV": -5.2, "upper_mark_eV": -1.7}, "Ge 4s": {"electrons_per_atom": 1.2, "centre_eV": -10.69, "lower_mark_eV": -14.9, "upper_mark_eV": -6.4}, "Ge 4p": {"electrons_per_atom": 2.2, "centre_eV": null, "lower_mark_eV": null, "upper_mark_eV": -2.7}, "S 3p": {"electrons_per_atom": 4.7, "centre_eV": -3.41, "lower_mark_eV": -6.3, "upper_mark_eV": -1.4}}, "shares_within_0.3_eV_of_the_valence_band_top_percent": {"Au 5d": 34, "S 3p": 33, "Ge 4p": 1, "Ca 3d": 1, "the rest": 30}, "shares_within_0.3_eV_of_the_conduction_band_bottom_percent": {"Ca 3d": 22, "S 3p": 18, "Ge 4s": 10, "Au 5d": 6, "the rest": 44}, "shares_of_the_highest_filled_state_percent": {"Au 5d": 33, "S 3p": 31, "Ge 4p": 1, "the rest": 34}, "shares_of_the_lowest_empty_state_percent": {"Ca 3d": 23, "S 3p": 15, "Ge 4s": 9, "Au 5d": 7, "the rest": 46}}, "structure": {"cell": {"a": 6.297, "b": 6.92, "c": 8.454}, "sites": [["Ca", "2a", 0, 0, 0], ["Au", "4h", 0.5, 0.2836, 0], ["Ge", "2d", 0, 0.5, 0], ["S", "8k", 0.1973, 0.3074, 0.1552]], "relaxed_in": "r²SCAN+rVV10", "starting_structure": "a calculated one from the Alexandria database"}, "ground_state": {"method": "r²SCAN+rVV10", "program": "our DFT code", "energy_above_hull_meV_per_atom": 59, "magnetic_order": "none"}, "notes_on_the_results": {"notes": ["Part of Ge 4p lies far down, among the s bands, which pull its lower mark down to −13.6 eV, and can pull its centre too, which comes out at −7.12 eV, so neither is given as a value.", "The rest of the states lies in shells that aren't named, such as most elements' outer s, or in no orbital, as between the atoms. At the conduction-band bottom it is so large that the named shells are a poor description. Most metals' empty p shells aren't projected on, so their neighbours' counts and shares take in part of that weight."]}, "run_times": {"this_property": ["Our DFT code, r²SCAN+rVV10 single point with density of states, 2 runs (8 atoms, 5×5×5 k-mesh, 11×11×11 k-mesh for the density of states): 26 to 31 s each on 16 vCPUs (AMD EPYC).", "Of these, the runs added for the analysis of the shells (methods run: r²SCAN+rVV10) used 8.3 vCPU-minutes.", "Of these, the runs added for the analysis of the band edges (methods run: r²SCAN+rVV10) used 6.9 vCPU-minutes.", "A calculation may also rest on runs that weren't added for it."]}}